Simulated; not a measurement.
{"series": "Binding of L, with a charge of −2, to give In(III) with 2 × L, at a net charge of −1", "what_changes": "the ligand L", "about": "These values are gathered from the members' own records, and the series may have further members that aren't given here. A pair of members is compared in the methods that have both. The methods disagree on it if two put it in opposite orders, each by more than any stated margin, and it's otherwise too close to tell if one is within that margin. Signs are counted likewise. A percentage is null where the mean size is within the margin. Agreement between methods doesn't show that they're right.", "quantities": [{"quantity": "log₁₀ K of binding, with 12 outer waters", "methods_and_checks": ["Single points in def2-TZVPD and SMD water, with any CCSD(T) in a local approximation (DLPNO) and near its basis limit, on B3LYP-D4's structures and vibrations of the lowest forms that a learned potential proposed, at 25 °C. Any CCSD(T) has ωB97M-V's outer waters. All methods share their arrangements, which scatter by about 6 kJ/mol a solute, so small differences between members may be chance. Against 553 binding constants that were measured, or follow from measured constants, ωB97M-V's values with 12 outer waters were 2.5 powers of ten off on average (50% of their mean size), with a mean error of +1.8. The other methods' average misses were: PBE0-D3(BJ) 3.3, r²SCAN-D4 2.9, CCSD(T) 2.5 (on 131). Between like-charged cases that differ only in the ion or the ligand, the 2741 changes were off by 67% of their measured mean size, and 92% of the 1754 of a power of ten or more had the right sign. Within one oxidation state, the 2708 changes were off by 67% of their measured mean size, and 92% of the 1736 of a power of ten or more had the right sign. The check of ωB97M-V, whose marks were 2 powers of ten, 50% and 85%, was missed."], "members": [{"member": "catecholate, as C₆H₄O₂²⁻", "note": "[In(C₆H₄O₂)(H₂O)₄]⁺ + C₆H₄O₂²⁻ ⇌ [In(C₆H₄O₂)₂(H₂O)₂]⁻ + 2 H₂O.", "ωB97M-V": 15.0, "PBE0-D3(BJ)": 14.2, "r²SCAN-D4": 12.9}, {"member": "malonate, as C₃H₂O₄²⁻", "note": "[In(C₃H₂O₄)(H₂O)₄]⁺ + C₃H₂O₄²⁻ ⇌ [In(C₃H₂O₄)₂(H₂O)₂]⁻ + 2 H₂O. Its record lists a doubt.", "ωB97M-V": 7.1, "PBE0-D3(BJ)": 6.9, "r²SCAN-D4": 5.7}, {"member": "oxalate, as C₂O₄²⁻", "note": "[In(C₂O₄)(H₂O)₄]⁺ + C₂O₄²⁻ ⇌ [In(C₂O₄)₂(H₂O)₂]⁻ + 2 H₂O.", "ωB97M-V": 4.4, "PBE0-D3(BJ)": 3.5, "r²SCAN-D4": 2.5, "CCSD(T)": 5.8}, {"member": "sulfate, as SO₄²⁻", "note": "[In(SO₄)(H₂O)₅]⁺ + SO₄²⁻ ⇌ [In(SO₄)₂(H₂O)₄]⁻ + H₂O.", "ωB97M-V": 0.5, "PBE0-D3(BJ)": 1.6, "r²SCAN-D4": -0.1}], "agreement": {"margin": 0.5, "all methods": {"on_each_member's_sign": {"agree": 3, "disagree": 0, "too_close_to_tell": 1}, "on_each_pair's_order": {"agree": 6, "disagree": 0}}, "PBE0-D3(BJ) against ωB97M-V": {"on_each_member's_sign": {"agree": 3, "disagree": 0, "too_close_to_tell": 1}, "on_each_pair's_order": {"agree": 6, "disagree": 0}, "mean_difference": -0.2, "mean_absolute_difference_as_percent_of_the_mean_size": 11.1, "mean_absolute_difference_in_changes_between_members_as_percent_of_their_mean_size": 14.3}, "r²SCAN-D4 against ωB97M-V": {"on_each_member's_sign": {"agree": 3, "disagree": 0, "too_close_to_tell": 1}, "on_each_pair's_order": {"agree": 6, "disagree": 0}, "mean_difference": -1.5, "mean_absolute_difference_as_percent_of_the_mean_size": 22.2, "mean_absolute_difference_in_changes_between_members_as_percent_of_their_mean_size": 10.8}}}, {"quantity": "log₁₀ K of binding, with no outer waters", "methods_and_checks": ["Single points in def2-TZVPD and SMD water, with any CCSD(T) in a local approximation (DLPNO) and near its basis limit, on B3LYP-D4's structures and vibrations of the lowest forms that a learned potential proposed, at 25 °C. Each species' form was chosen by ωB97M-V, allowing for outer waters, and so needn't be its lowest without them, or in another method. Against 553 binding constants that were measured, or follow from measured constants, ωB97M-V's values with no outer waters were 9.3 powers of ten off on average (185% of their mean size), with a mean error of +9.3. The other methods' average misses were: PBE0-D3(BJ) 10.0, r²SCAN-D4 10.1, LC-ωPBE-D3(BJ) 10.4, CCSD(T) 9.1 (on 188). Between like-charged cases that differ only in the ion or the ligand, the 2741 changes were off by 121% of their measured mean size, and 93% of the 1754 of a power of ten or more had the right sign. Within one oxidation state, the 2708 changes were off by 120% of their measured mean size, and 93% of the 1736 of a power of ten or more had the right sign. The check of ωB97M-V, whose marks were 2 powers of ten, 50% and 85%, was missed."], "members": [{"member": "catecholate, as C₆H₄O₂²⁻", "note": "[In(C₆H₄O₂)(H₂O)₄]⁺ + C₆H₄O₂²⁻ ⇌ [In(C₆H₄O₂)₂(H₂O)₂]⁻ + 2 H₂O.", "ωB97M-V": 30.0, "PBE0-D3(BJ)": 29.7, "r²SCAN-D4": 29.5, "LC-ωPBE-D3(BJ)": 30.7}, {"member": "malonate, as C₃H₂O₄²⁻", "note": "[In(C₃H₂O₄)(H₂O)₄]⁺ + C₃H₂O₄²⁻ ⇌ [In(C₃H₂O₄)₂(H₂O)₂]⁻ + 2 H₂O. Its record lists a doubt.", "ωB97M-V": 17.9, "PBE0-D3(BJ)": 17.9, "r²SCAN-D4": 18.1, "LC-ωPBE-D3(BJ)": 18.2}, {"member": "oxalate, as C₂O₄²⁻", "note": "[In(C₂O₄)(H₂O)₄]⁺ + C₂O₄²⁻ ⇌ [In(C₂O₄)₂(H₂O)₂]⁻ + 2 H₂O.", "ωB97M-V": 17.5, "PBE0-D3(BJ)": 17.2, "r²SCAN-D4": 17.4, "LC-ωPBE-D3(BJ)": 17.7, "CCSD(T)": 18.9}, {"member": "sulfate, as SO₄²⁻", "note": "[In(SO₄)(H₂O)₅]⁺ + SO₄²⁻ ⇌ [In(SO₄)₂(H₂O)₄]⁻ + H₂O.", "ωB97M-V": 12.7, "PBE0-D3(BJ)": 13.8, "r²SCAN-D4": 14.4, "LC-ωPBE-D3(BJ)": 12.8}], "agreement": {"margin": 0.5, "all methods": {"on_each_member's_sign": {"agree": 4, "disagree": 0}, "on_each_pair's_order": {"agree": 5, "disagree": 0, "too_close_to_tell": 1}}, "PBE0-D3(BJ) against ωB97M-V": {"on_each_member's_sign": {"agree": 4, "disagree": 0}, "on_each_pair's_order": {"agree": 5, "disagree": 0, "too_close_to_tell": 1}, "mean_difference": 0.125, "mean_absolute_difference_as_percent_of_the_mean_size": 2.2, "mean_absolute_difference_in_changes_between_members_as_percent_of_their_mean_size": 8.6}, "r²SCAN-D4 against ωB97M-V": {"on_each_member's_sign": {"agree": 4, "disagree": 0}, "on_each_pair's_order": {"agree": 5, "disagree": 0, "too_close_to_tell": 1}, "mean_difference": 0.325, "mean_absolute_difference_as_percent_of_the_mean_size": 3.2, "mean_absolute_difference_in_changes_between_members_as_percent_of_their_mean_size": 13.2}, "LC-ωPBE-D3(BJ) against ωB97M-V": {"on_each_member's_sign": {"agree": 4, "disagree": 0}, "on_each_pair's_order": {"agree": 5, "disagree": 0, "too_close_to_tell": 1}, "mean_difference": 0.325, "mean_absolute_difference_as_percent_of_the_mean_size": 1.7, "mean_absolute_difference_in_changes_between_members_as_percent_of_their_mean_size": 3.6}}}, {"quantity": "the product's shortest bond from the centre to that ligand, in Å", "methods_and_checks": ["B3LYP-D4 in C-PCM water, with no outer waters. Each species' form was chosen by ωB97M-V, allowing for outer waters, and so needn't be its lowest without them, or in another method."], "members": [{"member": "catecholate, as C₆H₄O₂²⁻", "note": "In [In(C₆H₄O₂)₂(H₂O)₂]⁻.", "B3LYP-D4": 2.131}, {"member": "malonate, as C₃H₂O₄²⁻", "note": "In [In(C₃H₂O₄)₂(H₂O)₂]⁻.", "B3LYP-D4": 2.139}, {"member": "oxalate, as C₂O₄²⁻", "note": "In [In(C₂O₄)₂(H₂O)₂]⁻.", "B3LYP-D4": 2.154}, {"member": "sulfate, as SO₄²⁻", "note": "In [In(SO₄)₂(H₂O)₄]⁻.", "B3LYP-D4": 2.143}]}]}